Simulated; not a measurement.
{"formula": "MnCo2PtN", "space_group": "P4/mmm", "property": "plasma frequency and Fermi velocity", "method": {"name": "r²SCAN", "program": "The DFT code and BoltzTraP2 26.3.1", "known_error": "In our tests on 28 metals, its plasma frequencies missed the measured ones by 13% in the median and were mostly too high, most of all in the magnets Fe and FeSn, at 1.7 and 2.6 times the measured."}, "notes": ["BoltzTraP2 interpolated the bands from 322 irreducible k-points. The sums over the Fermi surface are at 300 K, without spin–orbit coupling. The plasma frequency is Drude's, unscreened. All electrons are taken to have one mean free path λ, which isn't calculated. Correlations that make electrons heavier are left out.", "These are the figures of the magnetic order that is given, and can change much with that order.", "The remaining notes are on the crystal's structure and ground state.", "r²SCAN can give a metal moments that are too large, or that the real one lacks, and can choose the wrong order."], "structure": {"cell": {"a": 3.777, "c": 3.978}, "sites": [["Mn", "1a", 0, 0, 0], ["Co", "2e", 0, 0.5, 0.5], ["Pt", "1c", 0.5, 0.5, 0], ["N", "1b", 0, 0, 0.5]], "relaxed_in": "r²SCAN", "starting_structure": "a calculated one from the Alexandria database"}, "values": {"plasma_frequency_eV": 3.74, "rms_fermi_velocity_1e5_m_per_s": 3.46, "resistivity_times_mean_free_path_1e-16_ohm_m2": 13.8, "lowest_plasma_frequency_eV": 3.41, "highest_plasma_frequency_eV": 4.32, "resistivity_times_mean_free_path_along_best_axis_1e-16_ohm_m2": 10.7, "resistivity_times_mean_free_path_along_worst_axis_1e-16_ohm_m2": 16.1, "spin_polarisation_of_current_percent": 13}, "ground_state": {"method": "r²SCAN", "program": "dft", "energy_above_hull_meV_per_atom": 40, "magnetic_order": "ferromagnetic"}, "notes_on_the_results": {"notes": ["The plasma frequency is 3.41 eV in the ab plane and 4.32 along c, with a root mean square of 3.74.", "The resistivity times λ is 16.1 × 10⁻¹⁶ Ω m² in the ab plane and 10.7 along c, with a harmonic mean of 13.8.", "The mean plasma frequency is 2.81 eV for the majority spin and 2.46 eV for the minority spin, which add in squares. In these sums the two spins have 0.11 and 0.39 states per eV and atom, with root-mean-square velocities of 5.48 and 2.59 × 10⁵ m/s. With one relaxation time, the current's spin polarisation is 13%, in favour of the majority spin."]}, "run_times": {"this_property": ["r²SCAN single point with band energies (5 atoms, 1,458 k-points, bands at 128 k-points, spin-polarised): 18 s on 4 vCPUs (AMD EPYC).", "r²SCAN single point with band energies, 2 runs (5 atoms, 1,458 k-points, spin-polarised): 12 s (bands at 322 k-points) and 12 s (bands at 320 k-points) on 16 vCPUs (AMD EPYC).", "BoltzTraP2, band interpolation and Boltzmann transport, 2 runs (5 atoms, 8 bands): 11 s (128 irreducible k-points) and 12 s (322 irreducible k-points) on 4 vCPUs (AMD EPYC).", "Together these used 9.1 vCPU-minutes."]}}